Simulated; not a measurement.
{"material": "amorphous Co₆₈B₂₂C₁₀", "nominal_atomic_percent": {"B": 22.0, "C": 10.0, "Co": 68.0}, "how_its_cells_were_made": "The learned potential PET-OMat-S 1.0 cooled 4 melts of about 100 atoms (starting temperature 2400 to 2500 K) at 65 to 68 K/ps, with its pressure corrected to DFT's, to 45% of their starting temperature, and then to 300 K in a few ps. VASP, in r²SCAN at one k-point, with collinear spin from a ferromagnetic start, then relaxed each glass's atoms and volume at 0 K. So fast a quench leaves more disorder than a real glass has, and the composition may really crystallise or unmix.", "cell": "Number 4 of 4. One cell's values scatter about the glass's.", "atoms_in_the_cell": {"B": 22, "C": 10, "Co": 68}, "structure": {"method": "A learned potential's quench, relaxed in r²SCAN by VASP.", "cubic_cell_side_angstrom": 9.675, "positions_angstrom": {"B": [[7.91, 3.28, 2.01], [0.06, 0.59, 4.49], [5.09, 2.52, 6.94], [6.79, 2.03, 7.11], [8.11, 8.71, 2.18], [4.39, 7.48, 1.5], [1.36, 9.65, 8.78], [1.47, 0.15, 0.86], [3.98, 6.59, 9.51], [6.92, 8.49, 8.08], [4.15, 1.95, 9.09], [4.42, 9.28, 1.17], [2.05, 3.24, 3.78], [1.71, 4.08, 0.43], [5.73, 9.47, 4.31], [3.5, 5.3, 6.81], [2.4, 5.18, 3.98], [7.48, 2.49, 0.34], [5.39, 8.17, 7.24], [0.54, 1.56, 1.57], [5.37, 3.17, 3.75], [2.34, 3.03, 1.81]], "C": [[1.12, 7.6, 5.61], [0.07, 6.19, 2.13], [2.0, 2.47, 6.83], [3.03, 0.48, 4.82], [6.96, 5.14, 8.19], [9.59, 6.73, 8.72], [7.86, 7.56, 5.32], [0.57, 4.86, 6.57], [3.92, 9.15, 7.37], [5.65, 6.89, 2.48]], "Co": [[7.91, 0.55, 7.82], [3.98, 9.45, 3.29], [9.38, 0.84, 9.62], [9.64, 7.79, 1.07], [9.28, 8.74, 5.8], [3.99, 1.67, 1.51], [5.46, 0.58, 7.79], [1.69, 8.96, 4.42], [7.7, 5.54, 4.96], [6.98, 6.8, 6.87], [9.11, 3.69, 5.58], [7.5, 4.58, 0.3], [5.34, 5.62, 1.04], [0.19, 9.52, 2.58], [5.81, 1.31, 2.97], [0.31, 5.51, 0.35], [5.91, 0.94, 0.42], [5.91, 1.67, 5.33], [3.79, 4.16, 2.82], [4.26, 8.64, 5.53], [5.35, 8.09, 9.38], [8.77, 5.15, 7.73], [0.6, 1.25, 7.38], [6.79, 9.05, 6.03], [6.1, 8.74, 2.13], [7.33, 3.08, 3.95], [6.01, 5.13, 3.41], [6.3, 7.52, 4.2], [3.76, 2.1, 4.1], [8.38, 2.81, 8.2], [3.48, 3.35, 7.71], [7.61, 8.98, 0.26], [1.98, 8.84, 7.01], [5.09, 5.33, 8.2], [6.78, 4.0, 6.6], [3.4, 0.03, 9.15], [2.06, 1.21, 2.72], [0.98, 6.57, 7.16], [1.2, 4.54, 2.49], [2.7, 6.6, 5.37], [2.09, 4.11, 5.8], [3.68, 7.25, 7.62], [1.52, 6.94, 3.11], [2.8, 5.98, 1.32], [3.82, 3.84, 0.38], [0.99, 3.61, 8.07], [7.93, 1.25, 1.85], [9.47, 3.18, 0.77], [7.44, 6.72, 1.78], [9.59, 2.43, 3.34], [9.4, 8.49, 8.22], [7.69, 6.77, 9.11], [5.91, 3.28, 1.69], [8.38, 1.55, 5.72], [2.56, 5.37, 8.68], [0.5, 5.74, 4.83], [8.58, 4.93, 2.89], [5.07, 6.17, 5.71], [4.58, 3.96, 5.48], [5.87, 3.05, 8.77], [3.98, 6.62, 3.41], [1.98, 2.01, 0.06], [1.56, 1.75, 5.12], [1.82, 7.58, 9.26], [7.77, 0.05, 3.94], [2.56, 8.49, 1.78], [8.84, 7.4, 3.64], [3.46, 1.2, 6.54]]}}, "density": {"method": "The volume that VASP's r²SCAN gave after the learned potential's quench.", "known_error": "Against 31 measured amorphous metals it was 3% high on average, and its root-mean-square error in a change was 9%.", "g_per_cm3": 8.01}}